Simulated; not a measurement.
{"formula": "C13H9CoNO5", "space_group": "Imma", "property": "refractive index and optical absorption", "method": {"name": "r²SCAN+rVV10 by independent particles, moved to HSE06's gap, without excitons, local fields, phonons or spin–orbit coupling", "program": "dft", "known_error": "We have no test on magnets, and in our tests on 54 other crystals with direct gaps over 1.2 eV, it missed the refractive index measured below the gap by 3% on average."}, "notes": ["The onsets share the error of HSE06's gap. In our tests on 44 magnetic insulators of 3d metals, HSE06 missed the measured gap, mostly an edge of absorption, by 0.7 eV on average, and was usually too wide.", "The remaining notes are on the crystal's structure and ground state.", "Without a U, the gap in r²SCAN+rVV10 of a compound with moments on an open d shell can be several times too narrow.", "r²SCAN+rVV10 can choose the wrong magnetic order, or give one to a crystal that really has none."], "caution": "Some of these results are doubtful; see the notes after them.", "values": {"refractive_index_at_long_wavelengths": 1.74, "electronic_permittivity": 3.02, "refractive_index_at_589_nm": 1.79, "refractive_index_at_589_nm_by_polarisation": {"along a": 1.75, "along b": 1.87, "along c": 1.75}, "birefringence_at_long_wavelengths": 0.115, "birefringence_at_589_nm": 0.128, "abbe_number": 17, "onset_of_direct_absorption_at_1_per_μm_eV": 3.24, "onset_above_band_gap_eV": 0.09, "onset_of_direct_absorption_at_10_per_μm_eV": 3.65, "direct_absorption_at_589_nm_per_μm": 0, "efficiency_of_an_ideal_solar_cell_0.5_μm_thick_by_direct_absorption_percent": 2.6}, "structure": {"cell": {"a": 7.025, "b": 19.338, "c": 9.093}, "sites": [["N", "4e", 0, 0.25, 0.5105], ["H", "4e", 0, 0.25, 0.9305], ["H", "8h", 0, 0.1445, 0.5115], ["H", "8h", 0, 0.1387, 0.7896], ["H", "16j", 0.1967, 0.061, 0.4544], ["Co", "4c", 0.25, 0.25, 0.25], ["C", "4e", 0, 0.25, 0.8116], ["C", "8h", 0, 0.0688, 0.0484], ["C", "8h", 0, 0.143, 0.0976], ["C", "8h", 0, 0.1891, 0.5823], ["C", "8h", 0, 0.1881, 0.7337], ["C", "16j", 0.1713, 0.034, 0.0243], ["O", "4e", 0, 0.25, 0.3639], ["O", "16j", 0.1599, 0.1714, 0.1144]], "relaxed_in": "r²SCAN+rVV10", "starting_structure": "a measured one from the Crystallography Open Database"}, "ground_state": {"method": "r²SCAN+rVV10", "program": "dft", "energy_above_hull_meV_per_atom": 253, "magnetic_order": "antiferromagnetic"}, "notes_on_the_results": {"notes": ["Every transition is moved up by 1.75 eV, which makes the least direct gap 3.16 eV, as in HSE06. That is also its band gap, to within 0.02 eV.", "The transition across r²SCAN+rVV10's least direct gap is forbidden or nearly so: its Kane energy 2|p|²/m is under 0.01 eV. The first transition at that point whose mean Kane energy is 1 eV or more lies 2.77 eV higher.", "Some polarisation reaches 1 per μm at 3.21 eV, and at 3.32 eV all of them do, a spread of 0.11 eV. By axis, it is first reached at 3.21 eV along a, 3.32 eV along b and 3.29 eV along c.", "Up to 10 eV, the mean ε₂, smoothed by 0.1 eV, has 5 peaks, of which the lowest in energy and the most prominent are 1.1 at 4.0 eV, 0.58 at 5.1 eV, 4.8 at 6.1 eV and 5.0 at 7.3 eV.", "Sunlight (AM1.5G) offers 1.2 mA/cm² above the band gap of 3.15 eV, of which a film 500 nm thick on a mirror, with no reflection at its front, absorbs 1.0. With only the radiative loss of a perfect absorber with that gap, a film's efficiency would be 2.6%. That is as uncertain as the absorption near the edge.", "The shift exceeds the gap that it corrects, so the strength of the absorption near the edge is uncertain. Where that absorption is strong, the index is uncertain too, even at long wavelengths. In a magnet one shift for all transitions is crude, and those within an ion's own shell, which colour many such crystals, are missing. Its magnetic order, with its orbitals, has less symmetry than the given structure, and so adds to any difference between polarisations. Domains, or warmth, would average that part out.", "The order of its spins splits polarisations that the given structure makes alike, so the spread of the onsets is unsure, and the birefringence may owe something to that order.", "The remaining notes are on the crystal's structure and ground state.", "Its volume ends 6% smaller than in the measured structure from which it began.", "In its magnetic order, a distortion shifts atoms by up to 0.03 Å, which is averaged out in the structure that is given."]}, "run_times": {"this_property": ["HSE06 single point with band energies (116 atoms, 5 k-points, bands at 5 k-points, spin-polarised): 2.2 min on 32 vCPUs (AMD EPYC).", "r²SCAN+rVV10 single point with independent-particle optics (116 atoms, 40 k-points, 536 bands, k·p interpolation between the k-points, spin-polarised): 5.8 min on 16 vCPUs (AMD EPYC).", "r²SCAN+rVV10 single point with independent-particle optics (116 atoms, 40 k-points, 1 k-point for the optics, 159 empty bands, spin-polarised): 5.6 min on 16 vCPUs (AMD EPYC).", "Together these used 4.2 vCPU-hours."]}}